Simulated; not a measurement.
{"formula": "Bi3In5S12", "space_group": "C2/m", "property": "refractive index and optical absorption", "method": {"name": "r²SCAN by independent particles, moved to HSE06's gap, without excitons, local fields, phonons or spin–orbit coupling", "program": "dft", "known_error": "In our tests on 54 crystals with direct gaps over 1.2 eV, it missed the refractive index measured below the gap by 3% on average, while Abbe numbers were about a quarter too high, and absorption near the edge was often only half the measured."}, "notes": ["If p, d or f levels of Bi form a band edge, spin–orbit coupling mixes them, which can brighten a weak or forbidden transition, though not one that parity forbids, and can shrink the spread between polarisations.", "The onsets share the error of HSE06's gap. In our tests on 56 compounds of Tl, Pb or Bi, HSE06 without spin–orbit coupling missed the measured gap by 0.5 eV on average, and was usually too wide.", "Coordinates of k are in the reciprocal axes of the conventional cell.", "The remaining notes are on the crystal's structure and ground state.", "With spin–orbit coupling a gap in r²SCAN is usually too narrow, so it needn't be nearer the real one than the gap without."], "caution": "Some of these results are doubtful; see the notes after them.", "structure": {"cell": {"a": 33.42, "b": 3.893, "c": 14.465, "beta": 90.37}, "sites": [["Bi", "4i", 0.1344, 0, 0.4855], ["Bi", "4i", 0.3228, 0, 0.7698], ["Bi", "4i", 0.447, 0, 0.2903], ["In", "2a", 0, 0, 0], ["In", "2c", 0, 0, 0.5], ["In", "4i", 0.0699, 0, 0.22], ["In", "4i", 0.2179, 0, 0.9161], ["In", "4i", 0.3264, 0, 0.2799], ["In", "4i", 0.4022, 0, 0.0058], ["S", "4i", 0.0057, 0, 0.3186], ["S", "4i", 0.0621, 0, 0.9013], ["S", "4i", 0.1144, 0, 0.6816], ["S", "4i", 0.1251, 0, 0.1028], ["S", "4i", 0.1931, 0, 0.3483], ["S", "4i", 0.2217, 0, 0.7372], ["S", "4i", 0.2277, 0, 0.0902], ["S", "4i", 0.3185, 0, 0.459], ["S", "4i", 0.3376, 0, 0.1016], ["S", "4i", 0.397, 0, 0.6897], ["S", "4i", 0.4473, 0, 0.473], ["S", "4i", 0.4661, 0, 0.8947]], "relaxed_in": "r²SCAN", "starting_structure": "a calculated one from the Materials Project"}, "values": {"refractive_index_at_long_wavelengths": 2.94, "electronic_permittivity": 8.66, "refractive_index_at_589_nm": 3.32, "refractive_index_at_589_nm_by_polarisation": {"at 37° from c": 3.25, "along b": 3.32, "at 37° from a": 3.37}, "birefringence_at_long_wavelengths": 0.073, "birefringence_at_589_nm": 0.116, "abbe_number": null, "onset_of_direct_absorption_at_1_per_μm_eV": 2.4, "onset_above_band_gap_eV": 0.31, "onset_of_direct_absorption_at_10_per_μm_eV": 2.84, "direct_absorption_at_589_nm_per_μm": 0, "efficiency_of_an_ideal_solar_cell_0.5_μm_thick_by_direct_absorption_percent": 14.1}, "ground_state": {"method": "r²SCAN", "program": "dft", "energy_above_hull_meV_per_atom": 10, "magnetic_order": "none"}, "notes_on_the_results": {"notes": ["Every transition is moved up by 0.42 eV, which makes the least direct gap 2.16 eV, as in HSE06. The band gap in HSE06 is 2.09 eV, and without phonons nothing is absorbed between the two.", "The transition across r²SCAN's least direct gap, at a point near k = (0.25, 0, −0.37), is weak: its Kane energy 2|p|²/m is 0.15 eV, as a mean over polarisations. The first transition at that point whose mean Kane energy is 1 eV or more lies 0.67 eV higher.", "Some polarisation reaches 1 per μm at 2.22 eV, and at 2.50 eV all of them do, a spread of 0.28 eV. The first polarisation lies at 3° from a and the last along b, 90° apart. In between, the strongest absorption falls back to 0.74 per μm, at 2.32 eV.", "Up to 9 eV, the mean ε₂, smoothed by 0.1 eV, has a peak of 15 at 4.6 eV.", "The mean index rises by 0.4258 from 656 to 486 nm, for an Abbe number of 5.4, which doesn't count, since the crystal absorbs at or near those wavelengths.", "Sunlight (AM1.5G) offers 12.6 mA/cm² above the band gap of 2.09 eV, of which a film 500 nm thick on a mirror, with no reflection at its front, absorbs 8.6 by direct transitions. With only the radiative loss of a perfect absorber with that gap, a film's efficiency would be 14.1%.", "Spin–orbit coupling, which is left out, narrows the least direct gap by 0.18 eV, and may move the onsets by as much. The absorption at 589 nm could then be much stronger.", "The remaining notes are on the crystal's structure and ground state.", "The crystal's relaxation began in space group P1 with 40 atoms in the primitive cell, and ended within 0.03 Å of the higher symmetry of space group C2/m.", "The ground state's band edges weren't searched for again with spin–orbit coupling, so its gap with that may be too wide.", "Spin–orbit coupling narrows the gap in r²SCAN little, if at all. In our tests on such compounds of Pb, Bi or Po, that gap was typically 20 to 30% narrower than HSE06's, which may itself be too wide."]}, "run_times": {"this_property": ["HSE06 single point with band energies (40 atoms, 6 k-points, bands at 8 k-points): 94 s on 32 vCPUs (AMD EPYC).", "r²SCAN single point with independent-particle optics (40 atoms, 20 k-points, 355 bands, k·p interpolation between the k-points): 2.4 min on 16 vCPUs (AMD EPYC).", "r²SCAN single point with independent-particle optics (40 atoms, 20 k-points, 1 k-point for the optics, 67 empty bands): 95 s on 16 vCPUs (AMD EPYC).", "Together these used 1.9 vCPU-hours."]}}